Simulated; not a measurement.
{"fragment": "CH3C(CH2)CH2", "formula": "C4H7", "face": "HfN(100)", "about": "Part of a network of reactions for the thermal atomic layer deposition of HfN on itself. The slab was cut from the crystal at rev-vdW-DF2's lattice (a = 4.529 Å), and is 6.9 Å thick, with its lowest 50% of atoms held and Hf and N outermost. In rev-vdW-DF2 it had the lowest surface energy of 6 endings with the film's own formula, of 6 low-index faces that aren't polar, each in its smallest cell. In rev-vdW-DF2's tests of this slab with Cl, CO and an adatom, a finer k-mesh than the energies' moved an energy of adsorption by up to 0.02 eV (1.1%), a wider cell (where the site was the same) by 0.01 eV (0.6%), and more held layers by 0.07 eV (3.0%), where the percentages are of those energies' mean size. Its low work function can bring the program's warning of density in the vacuum, but 7.5 Å more vacuum moved the energies of NH₃, NH₂ and Br by at most 0.001 eV (0.1% of their binding). Vibrations are taken on a rigid slab, so by the reduced mass the stretch of a bond to one of its N, other than H's, can be a quarter or more too low.", "method": "Plane-wave PAW DFT. rev-vdW-DF2 made the structures and vibrations, from starts that learned potentials proposed, and r²SCAN+rVV10, optB88-vdW and RPBE are single points on those structures. optB88-vdW is close kin to rev-vdW-DF2, so their agreement shows little, and RPBE has no dispersion, so it binds large fragments too weakly. A star marks what is adsorbed. Each fragment is alone in its cell on a clean face, where a film that grows is crowded and rough. Energies are electronic, with no zero-point energy unless they say so. The slab is Hf40N40, with its lowest 40 atoms held, in a cell of 1.03 nm² by 25 Å, with a dipole correction. Its k-mesh is 2×2 shifted for structures and 3×3 for energies, which are extrapolated from a Gaussian smearing of 0.2 eV. Each energy had a search for lower electronic states. rev-vdW-DF2's also tested for a magnet, and the other methods have spin only where it found one. Free molecules and solids were relaxed in rev-vdW-DF2 too, in cells and meshes of their own, and each method has one cutoff for them and the slab. Atoms count as bonded within 1.22 times the sum of their covalent radii plus 0.1 Å, and hollows of different stacking aren't told apart. Wavenumbers are with the slab held still, so by the reduced mass the stretch of a bond to one of its atoms is too low, by up to about half where that atom is much the lighter.", "search": "The learned potential PET-MAD relaxed 112 starts, which were made by docking it at random sites. It then tried 64 changes to the lowest. Another learned potential relaxed 144 more starts. DFT relaxed 2 of the proposed structures.", "known_errors": ["Against 9 binding energies of H, O and small molecules on Ru, Rh and Ir, derived from measurements, the mean absolute error was 0.33 eV (29% of the mean size) in rev-vdW-DF2, 0.49 (43%) in r²SCAN+rVV10, 0.33 (29%) in optB88-vdW and 0.29 (25%) in RPBE. In rev-vdW-DF2, all of them were too strong. RPBE's error is mostly that of NH₃ and two alkanes, which it binds too weakly or not at all. In rev-vdW-DF2, 7 differences between them of over 0.2 eV (0.61 on average) were 25% off, and 100% had the right sign. So rev-vdW-DF2 missed our pass mark (0.2 eV and 25%, with differences under 50% off and 85% right in sign). Trends between faces are barely tested. No measured case had a halogen, a precursor or a large ligand, or was on Mo or a compound.", "A random 75 early fragments were searched again, about three times as hard and from another seed. In rev-vdW-DF2 that found a state over 0.1 eV lower (3% of a mean formation energy) in 6 of them, by at most 0.8 eV. The larger ones among them had had about 50 to 65 starts on PET-MAD, where later ones have 112."], "formation_energy_eV": {"reaction": "4 CH4(g) → CH3C(CH2)CH2* + 4.5 H2(g)", "rev-vdW-DF2": 2.07, "r²SCAN+rVV10": 2.16, "optB88-vdW": 1.88, "RPBE": 3.38, "range": "1.50 eV, 63% of their mean size (0.28 eV without RPBE)", "signs": "agree"}, "in_rev-vdW-DF2": {"bonded": "C to 1 Hf (×2)", "bonds_to_the_slab_Å": {"C1–Hf(s)": [2.49], "C5–Hf(s)": [2.49]}, "own_bonds_Å": {"C1–C4": 1.41, "C4–C5": 1.41, "C4–C8": 1.51}, "bader_charge_e": -0.67, "bader_charges_e": {"C1": -0.3, "C4": -0.01, "C5": -0.3, "C8": 0.03}, "work_function_eV": {"clean": 2.87, "with_it": 2.91}, "d_band_centre_of_the_bonded_atoms_when_clean_eV": 1.44, "largest_move_of_a_slab_atom_Å": 0.14, "wavenumbers_cm-1": "77 83 125 163 214 274 293 418 421 544 617 668 693 834 837 955 975 1015 1022 1293 1338 1339 1403 1410 1438 1478 2890 2952 2973 2983 2988 3059 3060", "poses_and_their_eV_above_it_on_the_structures_mesh": [["C to 1 Hf (×2)", 0.0], ["C to 1 Hf (×2)", 0.54]], "structure_Å": "C1 0.00 0.00 2.45; H2 -1.05 -0.30 2.57; H3 0.23 0.99 2.86; C4 0.98 -1.00 2.63; C5 0.79 -2.39 2.45; H6 -0.23 -2.78 2.57; H7 1.57 -3.05 2.86; C8 2.36 -0.54 3.02; H9 3.15 -1.23 2.66; H10 2.43 -0.52 4.12; H11 2.58 0.48 2.65; Hf(s) 0.02 0.36 0.00; Hf(s) 1.03 -2.68 0.00"}, "run_times": ["a search for a fragment's poses with the learned potential PET-MAD (91 atoms): 322 s on 16 vCPUs (AMD EPYC).", "relaxations with a learned potential, and not DFT (91 atoms): 19 s on one shared H100.", "rev-vdW-DF2 relaxation of a slab, 3 runs (80 to 91 atoms): 41 to 356 s each on 16 vCPUs (AMD EPYC, Intel Xeon).", "rev-vdW-DF2 single point on a slab, with a search for lower electronic states, 3 runs (80 to 91 atoms): 50 to 693 s each on 16 vCPUs (AMD EPYC, Intel Xeon).", "r²SCAN+rVV10 single point on a slab, with a search for lower electronic states, 2 runs (80 to 91 atoms): 185 to 257 s each on 16 vCPUs (AMD EPYC, Intel Xeon).", "optB88-vdW single point on a slab, with a search for lower electronic states, 2 runs (80 to 91 atoms): 68 to 100 s each on 16 vCPUs (AMD EPYC).", "RPBE single point on a slab, with a search for lower electronic states, 2 runs (80 to 91 atoms): 60 to 123 s each on 16 vCPUs (AMD EPYC, Intel Xeon).", "rev-vdW-DF2 force constants of an adsorbate by finite differences in the DFT code, 2 runs (91 atoms): 1,075 to 3,106 s each on 16 vCPUs (Intel Xeon)."]}